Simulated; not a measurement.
{"material": "amorphous SiO₂/largely crystalline HfO₂ with an oxide layer of 75% Po and 25% Ta", "family": "dipole layers between amorphous silica and largely crystalline hafnia", "design": {"dopant": "Po", "codopant": "Ta", "share": 25}, "added_cations_1e14_per_cm2": {"Po": 5.44, "Ta": 1.81}, "method": "Learned potentials made this structure. NEP89 quenched the two films, and PET-MAD relaxed them, and then, with every mass set to 25 u, melted the middle of the stack at 5000 K, held it at 3200 K for 4.5 ps, cooled it to 1400 K in 9 ps and then to 100 K, and relaxed it. r²SCAN at 500 eV (PAW, Γ point, dipole correction) then relaxed it for up to 12 steps, towards 0.12 eV/Å. Atoms tagged 0 stayed where the potentials put them, and those tagged 2 moved as one body. The undoped stacks' and crystalline oxides' values were calculated beforehand in the DFT code, with the same PAW files. A threshold shift is the vacuum step of a blank, which is the same stack with a layer of HfO₂, less this stack's.", "check_against_measurements": "This method missed its check: for six elements, differences between mean shifts were 0.32 V off, where 0.25 was allowed and predicting no change gives 0.44. That supports a large change's direction, and not its size. The other quantities are unchecked. No measured shift was compared for Po.", "limits": "There is no silicon channel, gate metal or fixed charge, and the layer was put at the interface by hand. The potentials have no explicit long-range electrostatics. PET-MAD's energies favour large dipoles more than r²SCAN's do, so it probably exaggerates differences between layers. The slab's free faces can set its gap. The melt's height is fixed by an assumed volume for each oxide, which the added thickness mostly repeats.", "note": "This is one small glass. Its step scatters from glass to glass by 0.6 to 1.2 V, depending on the layer, so only the mean of many is a prediction. A state's shares are as the DFT code divides it among the atoms, and another division would give other shares.", "zero_of_the_shifts": "The blank only adds HfO₂ to HfO₂, which should shift nothing, yet its vacuum step lies 0.26 ± 0.05 V from that of the stack with no layer, for an unknown cause. So the zero of these shifts is unsure by about that much, and those from the blank were mostly more negative than the measured ones.", "threshold_shift_of_all_cells_V": {"mean": -0.857, "standard_error": 0.063, "cells": 126, "mean_from_the_stack_with_no_layer": -0.587}, "r2SCAN": {"vacuum_step_hafnia_less_silica_eV": -1.127, "slab_gap_eV": 3.278, "highest_filled_state_shares": {"O": 0.89, "Si": 0.01, "Hf": 0.02, "Po": 0.08, "Ta": 0.0}, "lowest_empty_state_shares": {"O": 0.48, "Si": 0.03, "Hf": 0.01, "Po": 0.47, "Ta": 0.0}, "threshold_shift_V": -0.734, "largest_force_left_eV_per_angstrom": 0.111, "dopants": {"Po": {"effective_coordination_number": 3.86, "oxygen_bond_angstrom": 2.09, "share_of_its_oxygens_on_Si": 0.48, "share_of_its_oxygens_on_Hf": 0.48}, "Ta": {"effective_coordination_number": 4.46, "oxygen_bond_angstrom": 1.906, "share_of_its_oxygens_on_Si": 0.33, "share_of_its_oxygens_on_Hf": 0.56}}, "Si_O_Si_bridges": 39, "oxygens_on_one_Si": 18, "O_O_bonds": 0}, "structure_from_the_learned_potentials": {"cell_angstrom": [10.5, 10.5, 30.0], "elements": "O O O O Si O Si O O O O O Si O O Si Si Si O Si Si O O O Si O Si O O Si O O O Si O O O O O Si Si O O Si O O O O O Si Si O O O O O O Si Si O Si O O O Si Si O O Si O O Si O Hf Hf O O O O O O O O O O O O Hf O O Hf Hf O O O Hf Hf O O Hf O Hf Hf O Hf Hf Hf Hf O O Hf O Hf O O O O O O O O O O Hf O O O O Hf Hf Hf Hf O O O O Hf O Hf O O Hf O O O O O O O Po Po Po O O O Po Po O O O Ta O O O Ta O O O Po", "tags": "0100111100100001010001101111000100100000111011001000101111110001101011012121122222111221122212221112111211211122221211112111212221121222222121111111111111111111111111111", "positions_angstrom": [[7.958, 3.794, 7.855], [6.323, 8.727, 10.203], [5.118, 6.359, 5.555], [9.864, 5.05, 6.304], [2.867, 9.644, 9.872], [0.908, 2.896, 10.06], [1.547, 2.441, 13.818], [7.43, 2.303, 12.159], [9.252, 0.925, 8.006], [0.346, 1.408, 5.873], [5.189, 5.994, 10.598], [6.62, 9.999, 7.868], [1.799, 3.466, 8.817], [5.679, 4.941, 7.643], [5.818, 0.955, 5.696], [1.412, 7.322, 11.332], [1.825, 1.175, 6.55], [5.874, 8.945, 11.739], [1.164, 7.209, 6.761], [4.845, 2.131, 6.246], [5.746, 4.946, 6.011], [6.498, 3.489, 9.914], [7.933, 0.565, 10.293], [1.703, 10.051, 6.556], [1.093, 1.421, 10.767], [1.886, 4.072, 13.77], [6.69, 6.29, 11.26], [7.114, 4.917, 12.02], [5.318, 7.782, 7.884], [0.31, 5.913, 7.335], [3.46, 8.271, 6.21], [1.22, 1.8, 12.335], [8.858, 8.914, 9.035], [5.643, 9.071, 8.818], [4.382, 9.43, 11.936], [2.117, 8.838, 8.635], [7.311, 4.863, 5.546], [4.976, 3.59, 5.494], [1.847, 2.175, 7.839], [2.095, 8.552, 7.036], [9.22, 7.411, 9.609], [6.036, 1.359, 14.927], [9.722, 2.381, 18.36], [9.296, 1.217, 6.376], [6.461, 7.529, 12.326], [3.289, 3.832, 9.452], [4.357, 10.012, 9.135], [9.771, 6.56, 8.361], [2.171, 8.729, 11.077], [6.4, 3.652, 8.327], [5.002, 7.804, 6.284], [8.697, 2.614, 5.8], [10.349, 7.492, 10.797], [8.28, 0.032, 5.827], [10.444, 0.369, 10.266], [2.132, 6.166, 10.468], [2.793, 1.539, 14.45], [9.132, 0.024, 9.341], [7.844, 0.776, 11.892], [1.339, 6.887, 12.935], [6.719, 10.214, 6.231], [3.318, 1.574, 5.973], [5.481, 2.404, 7.756], [8.539, 1.288, 15.952], [6.969, 0.827, 16.183], [8.514, 4.124, 6.358], [2.444, 0.666, 10.276], [6.064, 8.851, 5.607], [6.512, 3.475, 11.531], [6.7, 10.21, 12.41], [1.253, 4.799, 8.068], [2.088, 4.082, 17.569], [6.291, 2.412, 22.682], [6.245, 8.129, 15.507], [7.756, 2.409, 24.075], [10.459, 9.264, 18.675], [9.827, 4.184, 20.762], [1.038, 5.912, 22.685], [1.039, 9.416, 22.682], [1.041, 2.415, 22.692], [9.014, 9.425, 22.484], [3.802, 7.666, 24.441], [4.812, 9.326, 14.656], [8.579, 3.993, 16.49], [4.965, 7.8, 17.132], [6.608, 4.158, 24.504], [3.765, 9.426, 22.485], [9.401, 9.392, 20.28], [10.33, 0.714, 20.899], [3.801, 4.164, 24.452], [5.178, 7.66, 22.975], [7.761, 5.909, 24.074], [4.864, 4.193, 20.801], [1.364, 7.665, 24.494], [9.017, 2.413, 22.493], [5.172, 0.662, 22.974], [5.951, 4.106, 18.951], [2.011, 2.785, 18.634], [0.748, 4.187, 16.642], [10.422, 0.665, 22.977], [4.908, 0.718, 20.929], [6.26, 7.437, 18.867], [3.917, 9.358, 20.337], [6.614, 7.66, 24.5], [3.043, 7.291, 17.416], [6.241, 0.937, 19.342], [7.761, 9.414, 24.071], [3.314, 2.581, 20.445], [4.653, 2.451, 18.976], [8.029, 0.371, 19.911], [2.511, 5.912, 24.071], [6.288, 9.411, 22.685], [2.509, 2.413, 24.079], [9.048, 4.164, 24.448], [6.452, 1.592, 17.494], [1.357, 0.662, 24.503], [2.793, 0.485, 19.53], [5.894, 4.405, 16.978], [4.841, 5.913, 18.879], [5.499, 9.474, 19.111], [9.048, 0.662, 24.449], [7.951, 7.97, 19.862], [2.346, 4.266, 20.73], [9.112, 6.053, 20.265], [6.605, 0.662, 24.5], [9.865, 6.128, 15.158], [3.799, 0.665, 24.448], [1.36, 4.166, 24.506], [10.426, 7.665, 22.972], [9.158, 2.287, 20.247], [1.334, 5.857, 14.692], [10.425, 4.162, 22.98], [1.341, 7.334, 16.27], [9.015, 5.915, 22.488], [9.053, 7.666, 24.441], [3.768, 5.91, 22.488], [2.51, 9.417, 24.069], [3.766, 2.417, 22.493], [5.173, 4.158, 22.979], [2.4, 5.48, 18.34], [6.289, 5.908, 22.689], [3.464, 5.866, 20.355], [5.801, 6.251, 14.836], [7.209, 2.776, 19.873], [3.279, 3.468, 16.639], [7.49, 6.996, 17.037], [0.488, 9.467, 14.383], [6.91, 9.768, 16.511], [9.834, 6.036, 18.341], [4.792, 4.554, 15.33], [3.579, 4.819, 11.217], [2.842, 1.089, 17.504], [5.008, 7.596, 20.853], [7.907, 6.654, 10.23], [3.191, 5.927, 15.665], [9.505, 8.857, 13.263], [0.374, 9.286, 16.662], [9.123, 0.353, 12.77], [8.059, 8.459, 14.566], [0.874, 0.986, 16.864], [8.941, 5.799, 16.751], [4.988, 3.29, 12.035], [2.88, 7.79, 19.453], [7.301, 5.566, 19.463], [9.879, 2.511, 16.484], [10.299, 7.594, 20.904], [0.218, 2.372, 14.735], [2.405, 9.386, 17.134], [4.576, 0.532, 13.636]]}, "structure_after_r2SCAN": {"cell_angstrom": [10.5, 10.5, 30.0], "elements": "O O O O Si O Si O O O O O Si O O Si Si Si O Si Si O O O Si O Si O O Si O O O Si O O O O O Si Si O O Si O O O O O Si Si O O O O O O Si Si O Si O O O Si Si O O Si O O Si O Hf Hf O O O O O O O O O O O O Hf O O Hf Hf O O O Hf Hf O O Hf O Hf Hf O Hf Hf Hf Hf O O Hf O Hf O O O O O O O O O O Hf O O O O Hf Hf Hf Hf O O O O Hf O Hf O O Hf O O O O O O O Po Po Po O O O Po Po O O O Ta O O O Ta O O O Po", "tags": "0100111100100001010001101111000100100000111011001000101111110001101011012121122222111221122212221112111211211122221211112111212221121222222121111111111111111111111111111", "positions_angstrom": [[7.958, 3.794, 7.855], [6.355, 8.736, 10.183], [5.118, 6.359, 5.555], [9.864, 5.05, 6.304], [2.868, 9.65, 9.87], [0.876, 2.895, 10.033], [1.534, 2.516, 13.742], [7.418, 2.339, 12.128], [9.252, 0.925, 8.006], [0.346, 1.408, 5.873], [5.171, 6.046, 10.631], [6.62, 9.999, 7.868], [1.799, 3.466, 8.817], [5.679, 4.941, 7.643], [5.818, 0.955, 5.696], [1.393, 7.351, 11.31], [1.825, 1.175, 6.55], [5.867, 8.974, 11.701], [1.164, 7.209, 6.761], [4.845, 2.131, 6.246], [5.746, 4.946, 6.011], [6.453, 3.529, 9.919], [7.924, 0.588, 10.261], [1.703, 10.051, 6.556], [1.09, 1.419, 10.728], [1.914, 4.13, 13.645], [6.684, 6.323, 11.261], [7.1, 4.95, 12.026], [5.318, 7.782, 7.884], [0.31, 5.913, 7.335], [3.46, 8.271, 6.21], [1.264, 1.805, 12.286], [8.858, 8.914, 9.035], [5.643, 9.071, 8.818], [4.358, 9.404, 11.851], [2.117, 8.838, 8.635], [7.311, 4.863, 5.546], [4.976, 3.59, 5.494], [1.847, 2.175, 7.839], [2.095, 8.552, 7.036], [9.21, 7.41, 9.598], [5.923, 1.43, 14.724], [9.569, 2.598, 18.151], [9.296, 1.217, 6.376], [6.504, 7.589, 12.309], [3.274, 3.832, 9.479], [4.357, 10.012, 9.135], [9.771, 6.56, 8.361], [2.125, 8.772, 11.073], [6.4, 3.652, 8.327], [5.002, 7.804, 6.284], [8.697, 2.614, 5.8], [10.332, 7.502, 10.781], [8.28, 0.032, 5.827], [10.446, 0.352, 10.253], [2.146, 6.21, 10.454], [2.754, 1.611, 14.424], [9.128, 0.024, 9.333], [7.814, 0.81, 11.858], [1.306, 6.909, 12.893], [6.719, 10.214, 6.231], [3.318, 1.574, 5.973], [5.481, 2.404, 7.756], [8.413, 1.373, 15.788], [6.829, 0.934, 16.016], [8.514, 4.124, 6.358], [2.452, 0.685, 10.236], [6.064, 8.851, 5.607], [6.484, 3.515, 11.537], [6.627, 10.284, 12.354], [1.253, 4.799, 8.068], [1.96, 4.235, 17.39], [6.111, 2.599, 22.491], [6.161, 8.224, 15.392], [7.576, 2.597, 23.883], [10.293, 9.428, 18.465], [9.65, 4.367, 20.568], [0.858, 6.1, 22.494], [0.858, 9.604, 22.49], [0.861, 2.603, 22.5], [8.834, 9.613, 22.293], [3.622, 7.853, 24.25], [4.672, 9.403, 14.555], [8.482, 4.12, 16.151], [4.886, 7.944, 16.997], [6.428, 4.345, 24.313], [3.585, 9.614, 22.294], [9.249, 9.579, 20.082], [10.17, 0.906, 20.694], [3.62, 4.351, 24.26], [4.998, 7.848, 22.784], [7.58, 6.096, 23.882], [4.664, 4.38, 20.621], [1.183, 7.852, 24.303], [8.836, 2.6, 22.301], [4.992, 0.85, 22.783], [5.776, 4.305, 18.824], [1.833, 2.943, 18.438], [0.671, 4.399, 16.382], [10.242, 0.852, 22.785], [4.732, 0.915, 20.734], [6.064, 7.636, 18.79], [3.723, 9.561, 20.161], [6.433, 7.847, 24.309], [2.968, 7.419, 17.296], [6.078, 1.116, 19.149], [7.581, 9.601, 23.88], [3.134, 2.732, 20.269], [4.475, 2.635, 18.787], [7.872, 0.562, 19.7], [2.33, 6.1, 23.88], [6.108, 9.599, 22.494], [2.329, 2.601, 23.888], [8.868, 4.351, 24.257], [6.265, 1.739, 17.281], [1.176, 0.85, 24.312], [2.611, 0.664, 19.344], [5.817, 4.582, 16.84], [4.618, 6.092, 18.687], [5.289, 9.681, 18.927], [8.867, 0.849, 24.258], [7.802, 8.17, 19.653], [2.156, 4.407, 20.562], [8.942, 6.235, 20.085], [6.425, 0.85, 24.309], [9.759, 6.356, 14.97], [3.618, 0.852, 24.256], [1.18, 4.354, 24.314], [10.245, 7.852, 22.781], [8.995, 2.474, 20.059], [1.242, 5.9, 14.663], [10.244, 4.349, 22.789], [1.238, 7.418, 16.187], [8.835, 6.102, 22.297], [8.872, 7.854, 24.25], [3.588, 6.097, 22.297], [2.329, 9.604, 23.878], [3.585, 2.604, 22.302], [4.992, 4.346, 22.788], [2.232, 5.615, 18.184], [6.109, 6.095, 22.498], [3.253, 6.006, 20.199], [5.707, 6.365, 14.654], [7.046, 2.962, 19.675], [3.165, 3.592, 16.487], [7.374, 7.12, 16.855], [0.458, 9.506, 14.243], [6.764, 9.892, 16.397], [9.644, 6.118, 18.147], [4.723, 4.692, 15.209], [3.554, 4.868, 11.2], [2.703, 1.301, 17.326], [4.871, 7.798, 20.65], [7.902, 6.655, 10.22], [3.136, 6.046, 15.546], [9.446, 8.873, 13.205], [0.346, 9.4, 16.502], [9.09, 0.347, 12.711], [8.006, 8.641, 14.52], [0.753, 1.124, 16.702], [8.799, 5.934, 16.531], [4.967, 3.351, 12.07], [2.712, 7.959, 19.301], [7.086, 5.777, 19.372], [9.725, 2.626, 16.28], [10.13, 7.772, 20.706], [0.146, 2.493, 14.57], [2.353, 9.528, 16.954], [4.463, 0.566, 13.515]]}, "run_times": ["melt and quench of 2 cells with the learned potential PET-MAD, 64 runs (169 atoms): 2,143 to 4,948 s each on 4 vCPUs (AMD EPYC, Intel Xeon).", "r²SCAN relaxation, 128 runs (169 atoms): 543 to 2,041 s each on 16 vCPUs (AMD EPYC, Intel Xeon).", "HSE06 single point, 4 runs (169 atoms): 779 to 1,603 s each on 16 vCPUs (AMD EPYC)."]}